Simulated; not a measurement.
{"fragment": "Rh(PF3)", "formula": "RhPF3", "face": "MnP-type RhSi(011)", "about": "Part of a network of reactions for the thermal atomic layer deposition of RhSi on itself. The slab was cut from the crystal at rev-vdW-DF2's lattice (a = 5.570, b = 3.107, c = 6.393 Å), and is 7.0 Å thick, with its lowest 50% of atoms held and Si outermost. In rev-vdW-DF2 it had the lowest surface energy of 38 endings of 9 low-index faces that aren't polar, each in its smallest cell, at chemical potentials midway between those of the film's equilibria with its two neighbouring solids. In rev-vdW-DF2's tests of this slab with Cl, CO and an adatom, a finer k-mesh than the energies' moved an energy of adsorption by up to 0.02 eV (1.2%), and more held layers by 0.05 eV (3.8%), where the percentages are of those energies' mean size. The film is taken to be this form of the crystal, though it may grow in another, or be amorphous.", "method": "Plane-wave PAW DFT. rev-vdW-DF2 made the structures and vibrations, from starts that learned potentials proposed, and r²SCAN+rVV10, optB88-vdW and RPBE are single points on those structures. optB88-vdW is close kin to rev-vdW-DF2, so their agreement shows little, and RPBE has no dispersion, so it binds large fragments too weakly. A star marks what is adsorbed. Each fragment is alone in its cell on a clean face, where a film that grows is crowded and rough. Energies are electronic, with no zero-point energy unless they say so. The slab is Rh48Si48, with its lowest 48 atoms held, in a cell of 1.58 nm² by 25 Å, with a dipole correction. Its k-mesh is 2×2 shifted for structures and 2×2 shifted for energies, which are extrapolated from a Gaussian smearing of 0.2 eV. Each energy had a search for lower electronic states. rev-vdW-DF2's also tested for a magnet, and the other methods have spin only where it found one. Free molecules and solids were relaxed in rev-vdW-DF2 too, in cells and meshes of their own, and each method has one cutoff for them and the slab. Atoms count as bonded within 1.22 times the sum of their covalent radii plus 0.1 Å, and hollows of different stacking aren't told apart. Wavenumbers are with the slab held still, so by the reduced mass the stretch of a bond to one of its atoms is too low, by up to about half where that atom is much the lighter.", "search": "The learned potential PET-MAD relaxed 112 starts, which were made by docking it at random sites. It then tried 96 changes to the lowest. Another learned potential relaxed 144 more starts. DFT relaxed 5 of the proposed structures.", "known_errors": ["Against 9 binding energies of H, O and small molecules on Ru, Rh and Ir, derived from measurements, the mean absolute error was 0.33 eV (29% of the mean size) in rev-vdW-DF2, 0.49 (43%) in r²SCAN+rVV10, 0.33 (29%) in optB88-vdW and 0.29 (25%) in RPBE. In rev-vdW-DF2, all of them were too strong. RPBE's error is mostly that of NH₃ and two alkanes, which it binds too weakly or not at all. In rev-vdW-DF2, 7 differences between them of over 0.2 eV (0.61 on average) were 25% off, and 100% had the right sign. So rev-vdW-DF2 missed our pass mark (0.2 eV and 25%, with differences under 50% off and 85% right in sign). Trends between faces are barely tested. No measured case had a halogen, a precursor or a large ligand, or was on Mo or a compound.", "In all 26 whole reactions that were checked against tabulated enthalpies (of metal halides, carbonyls and RuO₄), all four methods put the way from the gaseous precursor to the film too far uphill, by a mean 1.6 to 1.9 eV a molecule (47% to 57% of the mean size). Their spread doesn't show this error, and how it's shared among the steps is unknown.", "A random 75 early fragments were searched again, about three times as hard and from another seed. In rev-vdW-DF2 that found a state over 0.1 eV lower (3% of a mean formation energy) in 6 of them, by at most 0.8 eV. The larger ones among them had had about 50 to 65 starts on PET-MAD, where later ones have 112."], "first_starts_that_became_something_else_on_PET-MAD": {"Rh(PF2)* + F*": 24, "Rh(PF)* + 2 F*": 3, "Rh(PF2)F*": 1, "Rh* + PF3*": 1}, "formation_energy_eV": {"reaction": "Rh(solid) + 3 HF(g) + PH3(g) → Rh(PF3)* + 3 H2(g)", "rev-vdW-DF2": -2.56, "r²SCAN+rVV10": -2.84, "optB88-vdW": -2.75, "RPBE": -1.81, "range": "1.03 eV, 41% of their mean size (0.28 eV without RPBE)", "signs": "agree"}, "in_rev-vdW-DF2": {"bonded": "Rh to 4 Rh and 2 Si", "bonds_to_the_slab_Å": {"Rh1–Si(s)": [2.27, 2.47], "Rh1–Rh(s)": [2.7, 2.8, 2.92, 2.97]}, "own_bonds_Å": {"Rh1–P3": 2.17, "F2–P3": 1.58, "P3–F4": 1.58, "P3–F5": 1.59}, "bader_charge_e": -0.49, "bader_charges_e": {"Rh1": -0.48, "F2": -0.81, "P3": 2.39, "F4": -0.79, "F5": -0.8}, "work_function_eV": {"clean": 4.84, "with_it": 5.02}, "d_band_centre_of_the_bonded_atoms_when_clean_eV": -2.06, "largest_move_of_a_slab_atom_Å": 0.28, "wavenumbers_cm-1": "22 38 45 103 121 148 191 210 269 341 349 490 797 807 809", "poses_and_their_eV_above_it_on_the_structures_mesh": [["Rh to 4 Rh and 2 Si", 0.0], ["Rh to 2 Rh and 2 Si", 0.23]], "structure_Å": "Rh1 0.00 0.00 0.99; F2 1.83 2.30 2.48; P3 0.55 1.38 2.57; F4 0.88 0.72 3.98; F5 -0.45 2.49 3.11; Si(s) -0.05 0.10 -1.48; Rh(s) -2.35 -0.21 -0.73; Rh(s) 2.03 1.21 -0.81; Rh(s) -0.63 2.31 -0.47; Rh(s) -0.31 -2.19 -0.56; Si(s) 1.85 -1.08 0.24"}, "run_times": ["a search for a fragment's poses with the learned potential PET-MAD (101 atoms): 777 s on 16 vCPUs (AMD EPYC).", "relaxations with a learned potential, and not DFT (101 atoms): 21 s on one shared H100.", "rev-vdW-DF2 relaxation of a slab, 6 runs (96 to 101 atoms): 34 to 369 s each on 16 vCPUs (AMD EPYC, Intel Xeon).", "rev-vdW-DF2 single point on a slab, with a search for lower electronic states, 3 runs (96 to 101 atoms): 30 to 370 s each on 16 vCPUs (AMD EPYC, Intel Xeon).", "r²SCAN+rVV10 single point on a slab, with a search for lower electronic states, 2 runs (96 to 101 atoms): 138 to 249 s each on 16 vCPUs (AMD EPYC).", "optB88-vdW single point on a slab, with a search for lower electronic states, 2 runs (96 to 101 atoms): 26 to 109 s each on 16 vCPUs (AMD EPYC, Intel Xeon).", "RPBE single point on a slab, with a search for lower electronic states, 2 runs (96 to 101 atoms): 19 to 44 s each on 16 vCPUs (AMD EPYC, Intel Xeon).", "rev-vdW-DF2 force constants of an adsorbate by finite differences in the DFT code (101 atoms): 571 s on 16 vCPUs (AMD EPYC)."]}